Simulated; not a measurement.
{"formula": "Na3Ba2USe6", "space_group": "C2/m", "property": "orbital make-up of the electronic states", "method": {"name": "r²SCAN+rVV10, with Löwdin's projections of the states", "program": "our DFT code", "known_error": "In our tests on 61 crystals, our DFT code and VASP agreed within 0.05 eV on a centre and 1 point on a share nine times in ten, but another choice of orbitals often changes a share by 10 to 60% of itself, and typically moves a centre by 0.1 eV, or by 0.3 for an early metal's d and 0.7 for a metal's p."}, "notes": ["Our DFT code projects the states on free atoms' orbitals, made orthogonal by Löwdin's method, and our own script averages over energy, so counts and shares are approximate.", "A shell's centre is the mean energy of the middle 80% of its filled states, over all its element's atoms, and its marks are the means around their 10% and 90% points. Its count includes its share of the bonds, so a formally empty shell has one too.", "Energies are from the valence-band top, and states are counted down to −12 eV, or −17 for Ba 5p, U 6d and Se 4p. A shell may have gaps between its marks, so its centre is a mean and needn't be a level. Weight in a distant band can pull a mark far out, and the centre too.", "In reality the 5f states of U are much changed by spin–orbit coupling and by correlation, which are left out, so their figures are only a rough guide.", "The shares of the highest filled and the lowest empty state are means over any states that are degenerate with them. Those within 0.3 eV can differ, since a flatter band nearby can outweigh that state.", "The rest of the states lies in shells that aren't named, such as most elements' outer s, or in no orbital, as between the atoms. Most metals' empty p shells aren't projected on, so their neighbours' counts and shares take in part of that weight.", "The empty d shell of Ba is projected on for the shares, and not for the counts.", "The d shells of Ba and U are wide enough to take in part of the neighbours' states, so their weight in the filled states can be too high.", "These states are calculated without spin–orbit coupling, which would split Ba 5p and Se 4p.", "The remaining notes are on the crystal's structure and ground state.", "A partly filled 5f shell has several states in r²SCAN, and a calculation can end in one that is up to 0.1 eV per atom above the lowest, with another gap and another ranking of the magnetic orders.", "The ground state's moments on uranium are the spins alone, without the orbital moments that spin–orbit coupling brings. The real moments on uranium, and their order, may be quite different, or they may vanish.", "r²SCAN puts the filled 5f levels of uranium too high and the empty ones too low, so the real gap may be much wider than r²SCAN's.", "With spin–orbit coupling a gap in r²SCAN+rVV10 is usually too narrow, so it needn't be nearer the real one than the gap without.", "r²SCAN+rVV10 can choose the wrong magnetic order, or give one to a crystal that really has none."], "caution": "The crystal's structure or ground state is in some doubt; see the notes after the results.", "structure": {"cell": {"a": 7.772, "b": 13.501, "c": 7.225, "beta": 111.38}, "sites": [["Na", "2a", 0, 0, 0], ["Na", "4g", 0, 0.3385, 0], ["Ba", "4h", 0, 0.168, 0.5], ["U", "2d", 0, 0.5, 0.5], ["Se", "4i", 0.2873, 0, 0.7326], ["Se", "8j", 0.2277, 0.3545, 0.7471]], "relaxed_in": "r²SCAN+rVV10", "starting_structure": "a calculated one from the Alexandria database"}, "values": {"filled_shells": {"Ba 5p": {"electrons_per_atom": 6.0, "centre_eV": -12.0, "lower_mark_eV": -12.6, "upper_mark_eV": -10.8}, "U 6d": {"electrons_per_atom": 2.6, "centre_eV": null, "lower_mark_eV": null, "upper_mark_eV": -1.4}, "U 5f": {"electrons_per_atom": 2.8, "centre_eV": -0.51, "lower_mark_eV": -1.3, "upper_mark_eV": 0.0}, "Se 4p": {"electrons_per_atom": 4.9, "centre_eV": -1.28, "lower_mark_eV": -2.3, "upper_mark_eV": -0.4}}, "shares_within_0.3_eV_of_the_valence_band_top_percent": {"Se 4p": 58, "U 5f": 38, "Ba 5d": 1, "the rest": 2}, "shares_within_0.3_eV_of_the_conduction_band_bottom_percent": {"U 5f": 68, "Se 4p": 24, "Ba 5d": 4, "the rest": 4}, "shares_of_the_highest_filled_state_percent": {"U 5f": 99}, "shares_of_the_lowest_empty_state_percent": {"U 5f": 73, "Se 4p": 17, "Ba 5d": 5, "the rest": 5}}, "ground_state": {"method": "r²SCAN+rVV10", "program": "our DFT code", "energy_above_hull_meV_per_atom": 24, "magnetic_order": "antiferromagnetic"}, "notes_on_the_results": {"notes": ["Part of U 6d lies far down, among the s bands, which pull its lower mark down to −11.6 eV, and can pull its centre too, which comes out at −3.34 eV, so neither is given as a value.", "The highest energy at which Ba 5p holds most of the states is −11.87 eV, with no empty range between that and the next filled states.", "The remaining notes are on the crystal's structure and ground state.", "The ground state's band edges weren't searched for again with spin–orbit coupling, so its gap with that may be too wide."]}, "run_times": {"this_property": ["Our DFT code, r²SCAN+rVV10 single point with density of states, 2 runs (24 atoms, 48 k-points, 405-point k-mesh for the density of states, spin-polarised): 3.2 to 4.8 min each on 16 vCPUs.", "Of these, the runs added for the analysis of the shells (methods run: r²SCAN+rVV10) used 78 vCPU-minutes.", "Of these, the runs added for the analysis of the band edges (methods run: r²SCAN+rVV10) used 51 vCPU-minutes.", "A calculation may also rest on runs that weren't added for it."]}}